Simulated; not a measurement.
{"material": "amorphous Sb₄₂Ge₂₃Te₃₅", "nominal_atomic_percent": {"Ge": 23.0, "Sb": 42.0, "Te": 35.0}, "how_its_cells_were_made": "A learned potential (a NEP) cooled 6 melts of about 100 atoms (starting temperature 1200 K) at 0.7 to 2.1 K/ps, under 0.3 GPa, and another, PET-MAD, annealed them. VASP, in r²SCAN+rVV10 without spin, then relaxed each glass's atoms and volume at 0 K. The melts were cooled under a load, which was chosen to bring six trial glasses near their measured densities. So fast a quench leaves more disorder than a real glass has, and the composition may really crystallise or unmix.", "cell": "Number 5 of 6. One cell's values scatter about the glass's.", "atoms_in_the_cell": {"Ge": 23, "Sb": 42, "Te": 35}, "structure": {"method": "A learned potential's quench, last relaxed in r²SCAN+rVV10 by our DFT code.", "cubic_cell_side_angstrom": 14.704, "positions_angstrom": {"Ge": [[10.58, 3.88, 3.78], [14.42, 12.35, 13.84], [8.5, 0.02, 4.17], [6.48, 3.02, 2.01], [6.85, 3.45, 8.71], [2.75, 6.31, 5.76], [12.85, 3.0, 4.32], [8.17, 8.01, 5.75], [7.46, 5.64, 5.42], [4.63, 11.6, 6.31], [9.18, 2.74, 2.0], [6.85, 5.28, 3.08], [5.55, 13.87, 5.91], [7.44, 13.47, 7.48], [7.47, 9.38, 14.08], [14.06, 8.22, 6.15], [12.83, 3.54, 0.25], [13.14, 12.15, 7.39], [14.23, 4.68, 5.52], [6.46, 14.57, 10.69], [12.36, 11.45, 11.22], [8.53, 11.37, 0.55], [4.73, 8.5, 3.66]], "Sb": [[10.33, 3.85, 10.32], [12.78, 0.72, 5.71], [5.29, 7.37, 8.9], [7.31, 11.29, 8.98], [2.05, 11.44, 5.56], [8.47, 7.26, 2.21], [4.27, 5.92, 3.21], [0.92, 6.3, 9.24], [10.56, 11.31, 3.87], [8.56, 6.9, 14.02], [4.45, 11.27, 8.96], [4.06, 1.1, 7.19], [5.42, 9.05, 1.12], [10.3, 9.94, 8.12], [13.36, 1.96, 12.88], [7.59, 7.33, 10.72], [2.37, 9.35, 11.56], [10.7, 8.9, 5.4], [10.25, 3.94, 14.52], [10.45, 1.93, 12.47], [6.07, 14.56, 0.09], [4.08, 6.46, 0.38], [9.36, 3.91, 6.2], [5.34, 5.15, 7.04], [14.16, 4.0, 10.99], [2.84, 14.15, 12.49], [1.13, 0.66, 6.26], [1.2, 5.24, 13.01], [11.21, 7.92, 13.48], [5.68, 9.13, 6.08], [6.15, 13.72, 3.24], [3.52, 11.36, 0.86], [4.97, 12.32, 13.27], [4.04, 14.05, 9.52], [8.81, 13.87, 14.27], [1.91, 13.85, 3.93], [13.88, 0.22, 9.91], [13.36, 11.22, 4.79], [2.06, 9.15, 14.44], [14.03, 2.03, 2.15], [1.8, 3.59, 1.98], [0.77, 13.25, 8.14]], "Te": [[1.43, 13.85, 0.39], [0.52, 6.55, 3.97], [10.42, 0.4, 2.44], [14.57, 8.01, 11.33], [13.8, 13.48, 3.2], [10.12, 9.94, 11.76], [12.89, 6.04, 7.32], [1.93, 2.69, 14.0], [11.26, 13.0, 9.2], [1.85, 8.41, 7.49], [8.13, 12.71, 11.58], [5.79, 9.28, 12.08], [12.56, 2.09, 8.21], [3.92, 1.99, 3.0], [11.67, 6.17, 11.19], [4.53, 2.88, 9.75], [9.66, 13.42, 6.12], [9.19, 7.29, 8.15], [7.68, 4.39, 11.13], [7.31, 11.15, 2.95], [1.38, 1.99, 10.26], [11.06, 6.3, 2.86], [7.36, 2.13, 5.23], [0.97, 12.08, 11.51], [3.44, 6.4, 10.9], [5.69, 1.6, 12.5], [13.17, 9.74, 8.53], [13.98, 5.87, 0.27], [8.18, 0.93, 8.98], [1.74, 4.03, 6.77], [5.86, 4.39, 14.41], [2.3, 9.49, 3.51], [10.85, 10.29, 1.17], [12.07, 13.28, 13.28], [14.16, 10.01, 0.16]]}}, "density": {"method": "The volume that VASP's r²SCAN+rVV10 gave after the learned potential's quench.", "known_error": "It was about 4% under the measured density in 32 chalcogenide glasses and films.", "g_per_cm3": 5.88}, "thermal_conductivity": {"method": "Calculated by the harmonic theory of Allen and Feldman, in r²SCAN+rVV10 without spin, by our plane-wave PAW DFT code. That relaxed the cell's atoms again at its volume, to 0.003 eV/Å, and found its force constants by perturbation theory, at 300 eV and Γ. They were interpolated to 4×4×4 wavevectors. The long-ranged forces of the Born charges are left out in this cell, where the filled and empty levels at that k-point, which may be a defect's, lie within 0.5 eV, and the levels there are smeared by 0.05 eV. A mode's diffusivity sums its couplings to the others by the heat flux, and we gave that sum's delta function a Gaussian's standard deviation of 0.3 meV, which is four spacings of the lower half of the modes. The modes have Bose–Einstein statistics, and the structure is frozen at every temperature. Anharmonicity, the long free paths of sound waves, any electrons' heat and a film's interfaces are left out.", "known_error": "It usually reads low, and it failed its check on changes. For about 35 chalcogenide glasses and films at room temperature, it gave a median of about 0.75 of the measured value, and 0.6 to 1.15 for eight in ten. Most bulk selenides read about 0.7, as did Ge₂Sb₂Te₅, the best-measured film, while one laboratory's films and two Te-rich glasses mostly read high. It followed the changes among bulk Ge–Ga–Se glasses, but among like tellurides it did worse than assuming none. Other temperatures are unchecked, and many such glasses soften or crystallise below 600 K.", "at_300_k_w_per_m_k": 0.161, "along_x_y_and_z_at_300_k_w_per_m_k": [0.159, 0.156, 0.168], "by_temperature_w_per_m_k": {"100 K": 0.151, "150 K": 0.157, "200 K": 0.159, "250 K": 0.16, "300 K": 0.161, "400 K": 0.161, "500 K": 0.162, "600 K": 0.162}}, "notes_on_the_results": {"remarks": ["1 of the 6 melts showed Bragg peaks at first, and ended amorphous only when cooled again, faster."]}, "run_times": ["r²SCAN+rVV10 relaxation, perturbation theory and Allen–Feldman sums in our DFT code (100 atoms): 1,218 s on 16 vCPUs (AMD EPYC)."]}